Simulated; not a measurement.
{"formula": "K3LiCe2S6", "space_group": "C2/m", "property": "relaxed structure and formation energy", "method": {"name": "r²SCAN+rVV10", "program": "dft", "known_error": "On compounds with a large volume per atom in our tests, it missed measured formation enthalpies by 0.06 eV per atom and volumes by 1.7% on average. Its competing phases and elements may have used any of our builds. Put on one zero, their energies agreed within 0.13 meV per atom in nine of ten, but about one magnetic run in fifty ended in another state."}, "notes": ["A learned potential took the relaxation's first steps, and DFT finished it. No distortion of lower symmetry was looked for, except any that an order of spins or orbitals brings, so the crystal may be unstable against one.", "The hull is built from a list of measured and predicted phases of these elements, in the same method. Most of those were relaxed by a learned potential and then loosely by DFT, which in a few left the potential's cell as it was.", "A label such as K1 counts that element's sites, in the structure's order.", "The formation energy is relative to bcc K, bcc Li, fcc Ce and orthorhombic S₈.", "Our list of phases has no other structure of this formula, so none was compared.", "r²SCAN leaves the 4f electron of trivalent Ce at the Fermi level, which can make an insulator a metal. A partly filled 4f shell has several states in r²SCAN, and a calculation can end in one that is up to 0.1 eV per atom above the lowest.", "The gap in r²SCAN+rVV10 is typically 20 to 30% too narrow, by our tests."], "caution": "Some of these results are doubtful; see the notes after them.", "values": {"formation_energy_eV_per_atom": -1.824, "energy_above_hull_meV_per_atom": 15, "cohesive_energy_eV_per_atom": 4.45, "band_gap_eV": 1.54, "gap_is_direct": false, "least_direct_gap_eV": 1.57, "density_g_per_cm3": 3.2, "volume_Å3_per_atom": 25.83, "magnetic_order": "none", "dimensions_of_bonding": 3, "is_polar": false, "nearest_neighbours_Å": {"Ce–S": 2.73, "Li–S": 2.82, "K–S": 3.13}, "neighbours": {"K1": "6 S (2 at 3.13 and 4 at 3.21 Å) [KS₆ octahedron, angles 78 to 102°]", "K2": "6 S (2 at 3.16, 2 at 3.17 and 2 at 3.20 Å) [KS₆ octahedron, angles 78 to 104°]", "Li": "6 S (2 at 2.82 and 4 at 2.86 Å) [LiS₆ octahedron, angles 84 to 96°]", "Ce": "6 S at 2.73 Å [CeS₆ octahedron, angles 83 to 94°]", "S1": "2 Ce at 2.73 Å, 1 Li at 2.82 Å and 3 K (1 at 3.13 and 2 at 3.17 Å)", "S2": "2 Ce at 2.73 Å, 1 Li at 2.86 Å and 3 K (1 at 3.16, 1 at 3.20 and 1 at 3.21 Å)"}, "shortest_distances_of_other_pairs_Å": {"K–K": 3.9}, "lowest_mixture_of_other_formulas": [{"formula": "K2CeS3", "space_group": "C2/m", "share_of_atoms": 0.583, "formation_energy_eV_per_atom": -1.848, "structure_is_from": "Alexandria"}, {"formula": "KCeS2", "space_group": "R-3m", "share_of_atoms": 0.167, "formation_energy_eV_per_atom": -2.144, "structure_is_from": "the Materials Project"}, {"formula": "KCe2S6", "space_group": "Immm", "share_of_atoms": 0.125, "formation_energy_eV_per_atom": -1.72, "structure_is_by_analogy": true}, {"formula": "Li2S", "space_group": "Fm-3m", "share_of_atoms": 0.125, "formation_energy_eV_per_atom": -1.511, "structure_is_from": "the Materials Project"}], "energy_above_that_mixture_meV_per_atom": 15}, "structure": {"cell": {"a": 7.047, "b": 12.214, "c": 7.568, "beta": 107.9}, "sites": [["K", "2a", 0, 0, 0], ["K", "4g", 0, 0.3404, 0], ["Li", "2d", 0, 0.5, 0.5], ["Ce", "4h", 0, 0.1672, 0.5], ["S", "4i", 0.2226, 0, 0.7006], ["S", "8j", 0.2414, 0.3266, 0.7047]], "relaxed_in": "r²SCAN+rVV10", "before_relaxation": {"source": "a calculated one from the Alexandria database", "space_group": "C2/m", "cell": {"a": 7.117, "b": 12.332, "c": 7.655, "beta": 107.93}, "sites": [["K", "2a", 0, 0, 0], ["K", "4g", 0, 0.3397, 0], ["Li", "2d", 0, 0.5, 0.5], ["Ce", "4h", 0, 0.1671, 0.5], ["S", "4i", 0.2199, 0, 0.6987], ["S", "8j", 0.2412, 0.3258, 0.7014]]}}, "notes_on_the_results": {"notes": ["Through its 6 S, Li shares edges with 6 Ce. Through its 6 S, Ce shares edges with 3 Li and 3 Ce. That count leaves out K.", "No moments survive from a start with parallel spins.", "The band gap is indirect, from a point near k = (0.39, 0.39, −0.12) to the zone-boundary point k = (0, 0, 0.5). The least direct gap lies at a point near k = (0.39, 0.39, −0.12). Here k is in the reciprocal axes of the conventional cell.", "Its Ce comes out tetravalent, with no moment, which is doubtful in a compound without N, O, F or Cl: in our tests Ce was trivalent in all 30 such compounds that had a gap and a measured structure, though most of their formulas ask for that. So the real crystal, if it exists, may have moments on Ce, and then a narrower gap or none, whatever the method's usual error."]}, "run_times": {"relaxation_and_ground_state": ["The learned potential PET-MAD, first guess at the structure, which DFT may not use (12 atoms): 11 s on 4 vCPUs (AMD EPYC).", "r²SCAN+rVV10 single point (12 atoms, 40 k-points, spin-polarised): 24 s on 4 vCPUs (Intel Xeon).", "r²SCAN+rVV10 relaxation, 2 runs (12 atoms): 11 s (135 k-points, 2 steps) and 15 s (40 k-points, 5 steps) on 16 vCPUs (Intel Xeon).", "r²SCAN+rVV10 single point with band energies, 2 runs (12 atoms, 40 k-points): 8 s (bands at 64 k-points) and 15 s (bands at 77 k-points) on 16 vCPUs (Intel Xeon).", "r²SCAN+rVV10 single point with band energies (12 atoms, 40 k-points, bands at 17 k-points): 19 s on 4 vCPUs (Intel Xeon).", "Together these used 17 vCPU-minutes."]}}